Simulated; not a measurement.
{"film": "Mo3Si", "face": "Mo₃Si(110)", "precursor": "MoH2Cp2", "co_reactants": ["SiH3Cl"], "abbreviations": {"CpH": "cyclopentadiene, C5H6", "Cp": "cyclopentadienyl, C5H5"}, "about": "A calculated cycle of thermal atomic layer deposition (ALD), in growth on one face of the film itself, so it says nothing of nucleation on another material. Its values are calculated, and use a measurement only where they say so. The precursor and the process may never have been tried, and volatility wasn't calculated. * marks an adsorbed species, (g) a gas and (s) a solid. Formulas show which atoms are joined, and no multiple bonds.", "caveat": "In rev-vdW-DF2's tests of this slab with Cl, CO and an adatom, a finer k-mesh than the energies' moved an energy of adsorption by up to 0.008 eV (0.5%), a wider cell (where the site was the same) by 0.005 eV (0.3%), and more held layers by 0.05 eV (3.1%), where the percentages are of those energies' mean size.", "series": ["Thermal ALD on Mo₃Si(110) with SiH3Cl, in which the metal's precursor changes", "Thermal ALD on Mo₃Si(110) from MoH2Cp2, in which the co-reactant changes", "Thermal ALD from MoH2Cp2 and SiH3Cl, in which the film or its face changes"], "conditions": "MoH2Cp2 at 10 Pa for 2 s, then SiH3Cl at 100 Pa for 10 s, each followed by 5 s in vacuum.", "method": {"slab": "The slab was cut from the crystal at rev-vdW-DF2's lattice (a = 4.891 Å), and is 6.7 Å thick, with its lowest 44% of atoms held and Si outermost. In rev-vdW-DF2 it had the lowest surface energy of 15 endings of 5 low-index faces that aren't polar, each in its smallest cell, at chemical potentials midway between those of the film's equilibria with its two neighbouring solids.", "dft": "Plane-wave PAW DFT in our DFT code. Each adsorbed fragment and each step was calculated alone on a slab about 11 to 14 Å wide. Learned potentials proposed poses and paths, and rev-vdW-DF2 gave the structures and the adsorbates' harmonic vibrations. r²SCAN+rVV10, optB88-vdW and RPBE are single points on those. optB88-vdW is close kin to rev-vdW-DF2, so their agreement shows little. RPBE has no dispersion, and can leave a molecule unbound on those structures, which acts as a false barrier to its landing, so its kinetics means little for bulky precursors.", "network": "The steps were listed by rule: the loss of each ligand, the scissions of small fragments, chosen transfers of H and of ligands, and the ways to volatile products. A step outside that list may be faster. A metal complex or silane that any of our cycles doses is taken only in the pose in which it lands, even where a step makes it on the face. Some have a form that is lower by 0.2 to about 2 eV, so such a step can be far too slow. A larger ligand breaks down only by the one or two routes that a rough search with the learned potential PET-MAD found easiest, and takes H in one order. That choice matters: for one Ru precursor, adding other cycles' carbon fragments cut the growth 7 to 600 times, and the precursor's own deposition thousands of times.", "rates": "Harmonic transition-state theory, on the adsorbates' own modes less a saddle's lowest, with those under 50 cm⁻¹ raised to that, and ideal gases with their full entropy. There's no tunnelling, and equivalent paths count once. Diffusion and a molecule's landing in its adsorbed state are assumed to have no barrier. An atom joins or leaves a solid, with no barrier, as a bare adatom. On a flat face a lone one usually lies well above the solid, so the last ligand may leave more easily at a real step or island. A metal atom can also do so with one of the face's O, as at a kink, and in a further run with one halogen. Either can give etching, which may or may not be real. Where DFT's layers of a compound film's own elements, or of Al or Zn, gather into islands, atoms also pass straight between those and the solids, which can speed etching as well as growth, though a step's values are a lone adatom's. Other atoms first have to leave theirs.", "simulation": "Our own mean-field rate equations, with 15 sites a nm² and nothing fitted to measurements, ran from the clean face for up to 100 cycles. Residues can go on building up for thousands, so even a growth that isn't marked as still changing may later fall, or stop. By-products never return, one with a metal, Si or B but no C or H leaves no faster than its vapour pressure in that functional allows (where it isn't also a reactant, and the calculated solids and 100 Pa of O2 can make it up; RPBE's is often many powers of ten above the others', and can give false etching), and the face keeps its structure. In a cycle, residues stay on top and block the face, and a solid that their chemical potentials favour is only noted. The precursor was also run by itself, on the steps that all its cycles on this face share, and once more with its metal's carbides, nitrides, oxides and phosphides free to grow and one atomic layer of the film within reach. Any carbon of its own can also become graphite, with no barrier, in a third such run, and in no other. In those three its own O, and its N except on a nitride, are crowded as its other fragments are. No other solid has a surface of its own, so the model can miss the growth of an oxide that ends a real window. The cycles ended sooner only where they repeated exactly, or were very slow to integrate. Any others are marked as still changing if their deposit varied by over 5% plus 0.005 atoms a nm² in the last 30, unless they swing. A swing's mean can depend on the time steps. The metal and each calculated compound of the film's two elements can grow, with no barrier to nucleation or to mixing, though a bare metal atom reaches a compound only through its pure solid, and one atomic layer of the earlier film can react in each cycle, or in the whole of a reactant's run by itself. Many windows rest on that depth. Si or B that nothing takes up stays adsorbed, so its dose limits itself by assumption. Bare foreign adatoms that are under 1e-20 a site name no solid, unless the face also holds islands of them, or bare carbon chains.", "crowding": "A fragment's binding weakens as in DFT's layers of it, or of one with the same two or more atoms other than H, and steeply beyond the densest, which a small cell can make too sharp for a large ligand. Any other, and NH3, is raised by the layer's spreading pressure times its van der Waals footprint, and if it's volatile by at most its binding. Any attraction in DFT's layers is left out, unless single atoms gather into islands. A gas with a calculated vapour pressure counts as volatile above 1e-4 Pa, a sharp switch that can itself start or stop the growth. Only this cycle's own layers lend their curves, so another cycle on this face may crowd the same fragment differently. A molecule that may lie on top of the layer takes almost no room, so one that evaporates slowly can pile up past a layer. A metal complex's saddle is raised as its reactants are, and any other by the mean of its two sides. There are no hydrogen bonds between unlike species, so NH3 and H2O are hindered too much. In 5678 of our rev-vdW-DF2 calculations of a fragment or a saddle in a layer of another, made after this rule was chosen, the mean rise was 0.52 eV, and 0.80 eV by this rule, whose mean error was 0.50 eV (77% of the rises' mean size). 40% of those layers were of O, CO, Cl or F, and 75% on pure metals. A full layer can jam, since a step's products need their whole size in it, which can give a false lack of growth. Growth can be very sensitive to those sizes: making one residue 7% smaller cut one cycle's a hundredfold, and giving fragments that differ only in H their own sizes, in place of one, moved some onsets by over 200 K, in several functionals alike. The model also assumes that H crowds only H, that bare metal atoms crowd only each other, that a co-reactant's own O, N, halogen, Si, B, Al or Zn species crowd only each other (but for O beside a halide or oxide precursor), and that all the rest crowd each other. In DFT's layers those groups do crowd each other. The assumption stands in for a real layer's defects and for reactions on top of it, so the groups' amounts can add up to more than a real face holds. One further run has a single group. Where a layer was calculated in two cells, and its lone fragment binds more strongly in the wider one than in the narrower, that gain is left out, as is any smaller repulsion."}, "checks_against_measurements": ["This model missed our pass mark against published processes (70% of each outcome right, and temperatures within 50 K, better than guessing their median and 75% in order). So did an earlier version, whose cases guided its changes. It ran at its own doses, on flat faces, and is fitted to no case, but wasn't built blind to any. Growth counted, self-limited or not, at any temperature that the paper tried, unless one foreign solid stayed favoured. The figures are rev-vdW-DF2's. Its new cases are too few for a pass. Of 6 processes that grew the metal, it grew it in 3, but all of those are just old cases with one more dose. In 6 that grew an oxide or a nitride, it grew no metal, but nothing else either. For 7 precursors, its temperatures of decomposition were a mean 219 K from the published ones (42% of the absolute temperature; +162 K with its sign), or 120 K (23%; +40 K) if their carbon can become graphite, against 85 K for guessing their median. Many of the published ones are only upper bounds, and one is disputed. On the old cases, which are no test of the changes, it grew the metal in 19 of the 24 that did (RPBE in 4, and rev-vdW-DF2 in 2 if every adsorbate crowds every other), and wrongly in 3 of the 11 that didn't. It was off by 78 K (16%; +58 K) in 18 lowest reported temperatures of growth, against 47 K for guessing, and by 267 K (50%; +255 K) in 8 of decomposition, or 126 K (24%; +37 K) with graphite, against 86 K. Temperatures outside 50 to 650 °C count as those ends, and without graphite 9 of the 15 precursors didn't decompose below 650 °C. Most of the processes that grew the metal burn the ligands of Ru, Rh or Ir, and none confirms the model's growth from a chloride, or of a silicide or an aluminide.", "Against the tabulated enthalpies of 26 whole reactions of 12 precursors (halides, carbonyls and RuO₄), for each molecule of precursor, the mean absolute error was 1.57 eV (47% of the mean size) in rev-vdW-DF2, 1.59 (47%) in r²SCAN+rVV10, 1.94 (57%) in optB88-vdW and 1.76 (52%) in RPBE. Every one was too far uphill in every method, so the methods' spread doesn't show this error. VASP repeated three of them in all but RPBE, and was a further 0.05 to 0.36 eV uphill (2% to 13% of the error). In rev-vdW-DF2, 93 differences between them of over 0.3 eV (5.1 on average) were 15% off, and 95% had the right sign. So rev-vdW-DF2 missed our pass mark (0.5 eV and 15%). For 3 that burn two precursors' ligands, the mean absolute error was 5.53 eV (8.9% of the mean size) in rev-vdW-DF2, 4.46 (7.1%) in r²SCAN+rVV10, 5.67 (9.1%) in optB88-vdW and 4.88 (7.8%) in RPBE. So rev-vdW-DF2 missed our pass mark (the same).", "Against 15 barriers of small molecules on Ru, Rh, Ir and NiAl, derived from measurements (three are those of functionals that match molecular beams, one of them RPBE), the mean absolute error was 0.41 eV (46% of the mean size) in rev-vdW-DF2, 0.50 (55%) in r²SCAN+rVV10, 0.35 (39%) in optB88-vdW and 0.16 (18%) in RPBE. On average rev-vdW-DF2 put the 7 from the gas 0.56 eV (77%) too low, the 5 splittings on the surface 0.29 eV (31%) too low and the 3 recombinations 0.28 eV (22%) too high. In rev-vdW-DF2, 29 differences between them of over 0.2 eV (0.87 on average) were 58% off, and 86% had the right sign. So rev-vdW-DF2 missed our pass mark (0.2 eV and 25%, with differences under 50% off and 85% right in sign). RPBE met it. Trends between faces are barely tested. No measured case had a halogen, a precursor or a large ligand, or was on Mo or a silicide.", "Against 9 binding energies of H, O and small molecules on Ru, Rh and Ir, derived from measurements, the mean absolute error was 0.33 eV (29% of the mean size) in rev-vdW-DF2, 0.49 (43%) in r²SCAN+rVV10, 0.33 (29%) in optB88-vdW and 0.29 (25%) in RPBE. In rev-vdW-DF2, all of them were too strong. RPBE's error is mostly that of NH₃ and two alkanes, which it binds too weakly or not at all. In rev-vdW-DF2, 7 differences between them of over 0.2 eV (0.61 on average) were 25% off, and 100% had the right sign. So rev-vdW-DF2 missed our pass mark (0.2 eV and 25%, with differences under 50% off and 85% right in sign). Trends between faces are barely tested. No measured case had a halogen, a precursor or a large ligand, or was on Mo or a compound."], "this_network": {"fragments": 83, "steps": {"with a saddle": 112, "with no saddle on their lowest proposed path": 1, "with an estimated top": 3, "dropped, since a fragment of theirs falls apart by itself": 1}, "layers": 14}, "how_steps_are_given": "Each functional's list is the reaction energy and the barrier (electronic, in eV), and log10 of the rate constant per second at 200, 300 and 400 °C. All are for the bare face, and count from reactants that lie apart, so crowding changes them. A rate is the constant times each reactant's coverage, and a landing's is for one site at its dose's pressure. The bonds and the prefactor are rev-vdW-DF2's, and the prefactor goes with the electronic barrier at 300 °C. The lists of fastest steps rank only scissions, chosen transfers and desorption, and not additions or most other reverse steps, which may be faster.", "cycle": {"simulation": "rev-vdW-DF2's at 400 °C", "outcome": "no growth of Mo3Si, with solid SiC favoured", "route": "A closed route for one unit of film, which doesn't run at any useful rate. It's pieced together from the commonest steps in any of that simulation's cycles, with a preference for taking up a co-reactant and for ordinary by-products.", "net": {"reaction": "3 MoH2Cp2(g) + 4/3 SiH3Cl(g) → Mo3Si(s) + 1/3 SiCl4(g) + 6 CpH(g) + 2 H2(g)", "electronic energy, and free energy at 200, 300 and 400 °C with each gas at 1 bar, in eV": {"rev-vdW-DF2": [-0.86, -3.68, -4.3, -4.9], "r²SCAN+rVV10": [-0.55, -3.37, -3.98, -4.58], "optB88-vdW": [-0.73, -3.54, -4.16, -4.76], "RPBE": [-1.61, -4.42, -5.04, -5.64]}, "agreement": "The functionals agree on the sign at 300 °C, where they differ by up to 1.06 eV, or 24% of its mean size.", "by_other_methods": {"about": "Enthalpy at 298 K, partly from measurement. The gases and the solid's free atoms are in each method, in Gaussians, with rev-vdW-DF2's vibrations. The atoms condense by their elements' measured enthalpies of sublimation (CRC Handbook, 2000), and a compound forms from its elements in rev-vdW-DF2. It has no spin–orbit coupling, whose lowering of a heavy atom would put deposition further downhill. No rate or simulation uses it. Against the tabulated enthalpies of 12 reductions of gaseous halides and oxides by H₂, the mean absolute error was 0.46 eV (20% of the mean size) in ωB97M-V, 0.55 (23%) in ωB97M(2) and 0.35 (15%) in CCSD(T). So ωB97M-V missed our pass mark (0.5 eV and 15%). On the 26 reactions by which the slabs' methods were checked, the mean absolute error was 0.72 eV (21% of the mean size) in ωB97M-V, 0.85 (25%) in ωB97M(2) and 0.32 (9.4%) in CCSD(T). On the 3 that burn ligands, the mean absolute error was 1.68 eV (2.7% of the mean size) in ωB97M-V, 1.68 (2.7%) in ωB97M(2) and 0.32 (2.1%) in CCSD(T) (on the 1 that gave a value). No scored case had Rh or Ir.", "enthalpy_at_25_°C_eV": {"CCSD(T)": -1.74, "ωB97M-V": -2.61, "ωB97M(2)": -0.65}}}, "doses": [{"dose": "MoH2Cp2", "sum": "3 MoH2Cp2(g) + Si* → Mo3Si(s) + 6 CpH(g)", "steps": [{"step": "MoH2Cp2(g) → MoH2Cp2*", "times": "3", "rev-vdW-DF2": [-1.43, 0.0, 3.7, 3.7, 3.7], "r²SCAN+rVV10": [-1.45, 0.0, 3.7, 3.7, 3.7], "optB88-vdW": [-1.45, 0.0, 3.7, 3.7, 3.7], "RPBE": [0.24, 0.24, -3.6, -3.1, -2.7]}, {"step": "MoH2Cp2* → MoH2(Cp)* + (Cp)*", "times": "3", "note": "Its top isn't a converged saddle, but is held where a learned potential's was.", "rev-vdW-DF2": [-1.2, 0.0, 13.0, 13.1, 13.1], "r²SCAN+rVV10": [-1.25, 0.0, 13.0, 13.1, 13.1], "optB88-vdW": [-1.15, 0.0, 13.0, 13.1, 13.1], "RPBE": [-1.25, 0.0, 13.0, 13.1, 13.1], "log10_prefactor": 13.1}, {"step": "MoH2(Cp)* → MoH(Cp)* + H*", "times": "3", "rev-vdW-DF2": [-0.06, 0.14, 11.7, 11.9, 12.1], "r²SCAN+rVV10": [-0.11, 0.16, 11.4, 11.7, 11.9], "optB88-vdW": [-0.02, 0.12, 11.9, 12.1, 12.2], "RPBE": [-0.04, 0.14, 11.7, 11.9, 12.1], "bonds_at_the_saddle": "Mo–H 2.50 Å", "log10_prefactor": 13.1}, {"step": "MoH(Cp)* → Mo(Cp)* + H*", "times": "3", "rev-vdW-DF2": [0.12, 0.38, 9.4, 10.1, 10.6], "r²SCAN+rVV10": [0.14, 0.43, 8.9, 9.7, 10.2], "optB88-vdW": [0.17, 0.36, 9.6, 10.3, 10.7], "RPBE": [0.15, 0.43, 8.9, 9.7, 10.2], "bonds_at_the_saddle": "Mo–H 2.57 Å", "log10_prefactor": 13.5}, {"step": "Mo(Cp)* → Mo(cyclo[CCHCHCHCH])* + H*", "times": "3", "rev-vdW-DF2": [0.55, 1.63, -3.8, -1.0, 0.9], "r²SCAN+rVV10": [0.53, 1.7, -4.6, -1.7, 0.4], "optB88-vdW": [0.63, 1.7, -4.5, -1.6, 0.4], "RPBE": [0.82, 1.82, -5.8, -2.7, -0.5], "bonds_at_the_saddle": "C–H 1.66 Å", "log10_prefactor": 13.3}, {"step": "Mo(cyclo[CCHCHCHCH])* → Mo* + cyclo[CCHCHCHCH]*", "times": "3", "rev-vdW-DF2": [1.59, 2.49, -12.3, -7.7, -4.5], "r²SCAN+rVV10": [1.78, 2.69, -14.4, -9.4, -6.0], "optB88-vdW": [1.55, 2.39, -11.2, -6.8, -3.7], "RPBE": [1.67, 2.42, -11.5, -7.1, -3.9], "bonds_at_the_saddle": "Mo–C 2.82 Å", "log10_prefactor": 14.2}, {"step": "cyclo[CCHCHCHCH]* + H* → (Cp)*", "times": "3", "rev-vdW-DF2": [0.0, 0.95, 3.6, 5.4, 6.6], "r²SCAN+rVV10": [-0.02, 1.01, 3.1, 4.9, 6.2], "optB88-vdW": [-0.1, 0.95, 3.7, 5.4, 6.6], "RPBE": [-0.26, 0.82, 5.0, 6.5, 7.6], "bonds_at_the_saddle": "C–H 1.71 Å", "log10_prefactor": 13.8}, {"step": "(Cp)* + H* → CpH*", "times": "6", "rev-vdW-DF2": [-0.4, 0.39, 8.9, 9.5, 10.0], "r²SCAN+rVV10": [-0.42, 0.48, 7.9, 8.7, 9.3], "optB88-vdW": [-0.37, 0.36, 9.2, 9.8, 10.2], "RPBE": [-0.26, 0.41, 8.6, 9.3, 9.8], "bonds_at_the_saddle": "C–H 1.58 Å", "log10_prefactor": 12.9}, {"step": "CpH* → CpH(g)", "times": "6", "rev-vdW-DF2": [1.32, 1.32, 4.7, 7.1, 8.8], "r²SCAN+rVV10": [1.42, 1.42, 3.7, 6.3, 8.1], "optB88-vdW": [1.23, 1.23, 5.7, 7.9, 9.5], "RPBE": [0.08, 0.08, 13.0, 13.1, 13.1], "log10_prefactor": 18.8}, {"step": "Mo* → Mo(s)", "times": "3", "reaction_energy_eV": {"rev-vdW-DF2": -1.19, "r²SCAN+rVV10": -1.27, "optB88-vdW": -1.19, "RPBE": -1.09}}, {"step": "3 Mo(s) + Si* → Mo3Si(s)", "reaction_energy_eV": {"rev-vdW-DF2": -0.87, "r²SCAN+rVV10": -1.03, "optB88-vdW": -0.8, "RPBE": -0.95}}]}, {"dose": "SiH3Cl", "sum": "4/3 SiH3Cl(g) → 1/3 SiCl4(g) + 2 H2(g) + Si*", "steps": [{"step": "SiH3Cl(g) → SiH3Cl*", "times": "4/3", "rev-vdW-DF2": [-1.57, 0.0, 5.0, 5.0, 4.9], "r²SCAN+rVV10": [-1.69, 0.0, 5.0, 5.0, 4.9], "optB88-vdW": [-1.43, 0.0, 5.0, 5.0, 4.9], "RPBE": [-0.9, 0.0, 5.0, 5.0, 4.9]}, {"step": "SiH3Cl* → SiH2Cl* + H*", "times": "4/3", "rev-vdW-DF2": [0.25, 0.25, 10.6, 11.1, 11.5], "r²SCAN+rVV10": [0.32, 0.32, 9.9, 10.6, 11.0], "optB88-vdW": [0.27, 0.27, 10.5, 11.0, 11.4], "RPBE": [0.29, 0.29, 10.2, 10.8, 11.2], "bonds_at_the_saddle": "Si–H 2.34 Å", "log10_prefactor": 13.4}, {"step": "SiH2Cl* → SiHCl* + H*", "times": "4/3", "rev-vdW-DF2": [0.09, 0.12, 12.2, 12.3, 12.5], "r²SCAN+rVV10": [0.01, 0.02, 13.0, 13.1, 13.1], "optB88-vdW": [0.2, 0.22, 11.0, 11.4, 11.7], "RPBE": [0.14, 0.14, 11.6, 11.9, 12.1], "bonds_at_the_saddle": "Si–H 2.25 Å", "log10_prefactor": 13.4}, {"step": "SiHCl* → SiCl* + H*", "times": "4/3", "rev-vdW-DF2": [0.21, 0.21, 10.8, 11.3, 11.6], "r²SCAN+rVV10": [0.2, 0.2, 11.0, 11.4, 11.7], "optB88-vdW": [0.26, 0.26, 10.3, 10.8, 11.2], "RPBE": [0.26, 0.26, 10.3, 10.8, 11.2], "bonds_at_the_saddle": "Si–H 2.40 Å", "log10_prefactor": 13.1}, {"step": "SiCl* → Cl* + Si*", "rev-vdW-DF2": [-0.14, 0.24, 10.0, 10.4, 10.7], "r²SCAN+rVV10": [-0.07, 0.36, 8.7, 9.3, 9.8], "optB88-vdW": [-0.07, 0.27, 9.6, 10.1, 10.5], "RPBE": [0.12, 0.39, 8.4, 9.1, 9.6], "bonds_at_the_saddle": "Si–Cl 2.30 Å", "log10_prefactor": 12.5}, {"step": "SiCl* + Cl* → SiCl2*", "times": "1/3", "rev-vdW-DF2": [-0.01, 0.41, 8.0, 8.8, 9.3], "r²SCAN+rVV10": [0.02, 0.48, 7.3, 8.2, 8.8], "optB88-vdW": [-0.05, 0.39, 8.2, 9.0, 9.5], "RPBE": [0.03, 0.33, 8.8, 9.5, 9.9], "bonds_at_the_saddle": "Cl–Si 2.25 Å", "log10_prefactor": 12.4}, {"step": "SiCl2* + Cl* → SiCl3*", "times": "1/3", "rev-vdW-DF2": [-0.09, 0.25, 10.3, 10.8, 11.1], "r²SCAN+rVV10": [-0.09, 0.33, 9.4, 10.0, 10.5], "optB88-vdW": [-0.14, 0.22, 10.6, 11.0, 11.3], "RPBE": [-0.15, 0.29, 9.8, 10.4, 10.8], "bonds_at_the_saddle": "Si–Cl 3.01 Å", "log10_prefactor": 12.9}, {"step": "SiCl3* + Cl* → SiCl4*", "times": "1/3", "note": "Its top is the highest of several saddles.", "rev-vdW-DF2": [1.21, 1.47, -3.3, -0.5, 1.4], "r²SCAN+rVV10": [1.04, 1.39, -2.5, 0.1, 2.0], "optB88-vdW": [1.14, 1.47, -3.3, -0.5, 1.4], "RPBE": [0.78, 1.41, -2.6, 0.0, 1.9], "bonds_at_the_saddle": "Si–Cl 2.14 Å", "log10_prefactor": 12.4}, {"step": "SiCl4* → SiCl4(g)", "times": "1/3", "rev-vdW-DF2": [0.43, 0.43, 11.7, 12.3, 12.7], "r²SCAN+rVV10": [0.47, 0.47, 11.3, 11.9, 12.4], "optB88-vdW": [0.54, 0.54, 10.6, 11.3, 11.9], "RPBE": [-0.3, 0.0, 13.0, 13.1, 13.1], "log10_prefactor": 16.1}, {"step": "2 H* → H2*", "times": "2", "rev-vdW-DF2": [-0.2, 0.04, 13.0, 13.1, 13.1], "r²SCAN+rVV10": [-0.16, 0.1, 13.0, 13.1, 13.1], "optB88-vdW": [-0.27, 0.0, 13.0, 13.1, 13.1], "RPBE": [-0.3, 0.0, 13.0, 13.1, 13.1], "bonds_at_the_saddle": "H–H 1.39 Å", "log10_prefactor": 13.4}, {"step": "H2* → H2(g)", "times": "2", "rev-vdW-DF2": [0.38, 0.38, 11.6, 12.2, 12.5], "r²SCAN+rVV10": [0.45, 0.45, 10.9, 11.5, 12.0], "optB88-vdW": [0.32, 0.32, 12.2, 12.6, 12.9], "RPBE": [0.16, 0.16, 13.0, 13.1, 13.1], "log10_prefactor": 15.5}]}]}, "competing_reactions": {"fastest_steps_of_each_reactant_and_ligand": {"MoH2Cp2*": [{"step": "MoH2Cp2* → MoH2(Cp)* + (Cp)*", "values": "as above"}, {"step": "MoH2Cp2* → MoH2(cyclo[CCHCHCHCH])(Cp)* + H*", "rev-vdW-DF2": [-1.09, 0.2, 12.1, 12.3, 12.5], "r²SCAN+rVV10": [-1.18, 0.2, 12.1, 12.3, 12.5], "optB88-vdW": [-1.03, 0.3, 11.1, 11.5, 11.7], "RPBE": [-0.96, 0.29, 11.1, 11.5, 11.8], "bonds_at_the_saddle": "C–H 1.33 Å", "log10_prefactor": 14.1}, {"step": "MoH2Cp2* + H* → MoHCp2* + H2*", "rev-vdW-DF2": [-0.3, 0.24, 11.3, 11.7, 12.0], "r²SCAN+rVV10": [-0.38, 0.27, 11.0, 11.4, 11.8], "optB88-vdW": [-0.31, 0.22, 11.5, 11.9, 12.1], "RPBE": [-0.35, 0.2, 11.7, 12.0, 12.3], "bonds_at_the_saddle": "Mo–H 2.02 Å, H–H 1.26 Å", "log10_prefactor": 13.8}, {"step": "MoH2Cp2* → MoH2Cp2(g)", "rev-vdW-DF2": [1.43, 1.43, 2.5, 5.2, 7.0], "r²SCAN+rVV10": [1.45, 1.45, 2.3, 5.0, 6.8], "optB88-vdW": [1.45, 1.45, 2.3, 5.0, 6.9], "RPBE": [-0.24, 0.0, 13.0, 13.1, 13.1], "log10_prefactor": 17.8}], "SiH3Cl*": [{"step": "SiH3Cl* → SiH2Cl* + H*", "values": "as above"}, {"step": "SiH3Cl* → SiH3* + Cl*", "rev-vdW-DF2": [0.08, 0.22, 10.4, 10.8, 11.0], "r²SCAN+rVV10": [0.09, 0.23, 10.2, 10.6, 10.9], "optB88-vdW": [0.13, 0.24, 10.1, 10.6, 10.9], "RPBE": [0.23, 0.29, 9.6, 10.1, 10.5], "bonds_at_the_saddle": "Si–Cl 2.63 Å", "log10_prefactor": 12.7}, {"step": "SiH3Cl* → SiH3Cl(g)", "rev-vdW-DF2": [1.57, 1.57, 0.6, 3.4, 5.3], "r²SCAN+rVV10": [1.69, 1.69, -0.7, 2.4, 4.5], "optB88-vdW": [1.43, 1.43, 2.0, 4.6, 6.4], "RPBE": [0.9, 0.9, 7.8, 9.3, 10.4], "log10_prefactor": 17.2}], "(Cp)*": [{"step": "(Cp)* → cyclo[CCHCHCHCH]* + H*", "rev-vdW-DF2": [0.0, 0.96, 4.1, 5.6, 6.7], "r²SCAN+rVV10": [0.02, 1.03, 3.4, 5.0, 6.2], "optB88-vdW": [0.1, 1.05, 3.2, 4.8, 6.0], "RPBE": [0.26, 1.08, 2.8, 4.6, 5.8], "bonds_at_the_saddle": "C–H 1.71 Å", "log10_prefactor": 14.1}]}, "the_precursor_alone": {"about": "One dose and purge of the precursor on the clean face at 400 °C, in rev-vdW-DF2's simulation.", "gases_given_off_less_taken_up_per_nm2": {"H2(g)": 6.4, "MoH2Cp2(g)": -1.6, "C2H2(g)": 0.082, "CpH(g)": 0.037}, "left_on_each_nm2": {"C2*": 3.9, "Mo(cyclo[CCHCHCHCH])*": 1.6}, "one_of_its_routes": "MoH2Cp2(g) → Mo(cyclo[CCHCHCHCH])* + 4 H2(g) + 5/2 C2*", "steps": [{"step": "MoH2Cp2(g) → MoH2Cp2*", "values": "as above"}, {"step": "MoH2Cp2* → MoH2(Cp)* + (Cp)*", "values": "as above"}, {"step": "MoH2(Cp)* → MoH(Cp)* + H*", "values": "as above"}, {"step": "MoH(Cp)* → Mo(Cp)* + H*", "values": "as above"}, {"step": "Mo(Cp)* → Mo(cyclo[CCHCHCHCH])* + H*", "values": "as above"}, {"step": "(Cp)* → cyclo[CCHCHCHCH]* + H*", "values": "as above"}, {"step": "cyclo[CCHCHCHCH]* → cyclo[CCCHCHCH]* + H*", "rev-vdW-DF2": [0.49, 1.02, 3.8, 5.5, 6.7], "r²SCAN+rVV10": [0.45, 1.04, 3.6, 5.3, 6.5], "optB88-vdW": [0.56, 1.08, 3.1, 4.9, 6.2], "RPBE": [0.44, 0.99, 4.1, 5.7, 6.9], "bonds_at_the_saddle": "C–H 1.60 Å", "log10_prefactor": 14.4}, {"step": "cyclo[CCCHCHCH]* → CCHCHCHC*", "rev-vdW-DF2": [0.19, 1.06, 2.3, 4.2, 5.6], "r²SCAN+rVV10": [0.29, 1.19, 1.0, 3.1, 4.6], "optB88-vdW": [0.17, 1.06, 2.4, 4.3, 5.6], "RPBE": [0.34, 1.11, 1.9, 3.8, 5.2], "bonds_at_the_saddle": "C–C 2.14 Å", "log10_prefactor": 13.6}, {"step": "CCHCHCHC* → CHCHC* + CHC*", "rev-vdW-DF2": [-0.06, 1.21, 0.4, 2.5, 4.0], "r²SCAN+rVV10": [-0.15, 1.17, 0.9, 2.9, 4.4], "optB88-vdW": [0.03, 1.3, -0.5, 1.8, 3.4], "RPBE": [0.22, 1.43, -1.9, 0.6, 2.4], "bonds_at_the_saddle": "C–C 2.14 Å", "log10_prefactor": 13.2}, {"step": "CHCHC* → CHC* + CH*", "rev-vdW-DF2": [0.94, 1.69, -3.6, -0.6, 1.5], "r²SCAN+rVV10": [1.03, 1.84, -5.2, -1.9, 0.4], "optB88-vdW": [0.99, 1.7, -3.8, -0.7, 1.4], "RPBE": [1.08, 1.73, -4.1, -1.0, 1.2], "bonds_at_the_saddle": "C–C 2.08 Å", "log10_prefactor": 14.2}, {"step": "CHC* → C2* + H*", "times": "2", "rev-vdW-DF2": [0.51, 0.95, 4.4, 6.0, 7.1], "r²SCAN+rVV10": [0.48, 0.99, 4.0, 5.6, 6.8], "optB88-vdW": [0.56, 0.98, 4.1, 5.7, 6.9], "RPBE": [0.61, 1.02, 3.7, 5.4, 6.6], "bonds_at_the_saddle": "C–H 1.53 Å", "log10_prefactor": 14.3}, {"step": "CH* → C* + H*", "rev-vdW-DF2": [1.02, 1.3, 0.4, 2.7, 4.3], "r²SCAN+rVV10": [1.06, 1.41, -0.7, 1.7, 3.4], "optB88-vdW": [1.1, 1.34, 0.0, 2.3, 3.9], "RPBE": [1.14, 1.41, -0.7, 1.8, 3.5], "bonds_at_the_saddle": "C–H 1.61 Å", "log10_prefactor": 14.1}, {"step": "2 C* → C2*", "times": "1/2", "rev-vdW-DF2": [-1.4, 0.31, 9.8, 10.4, 10.8], "r²SCAN+rVV10": [-1.55, 0.33, 9.6, 10.2, 10.6], "optB88-vdW": [-1.43, 0.35, 9.4, 10.0, 10.5], "RPBE": [-1.37, 0.29, 10.0, 10.5, 10.9], "bonds_at_the_saddle": "C–C 2.10 Å", "log10_prefactor": 13.1}, {"step": "2 H* → H2*", "times": "4", "values": "as above"}, {"step": "H2* → H2(g)", "times": "4", "values": "as above"}]}, "by_thermodynamics": {"about": "Each reactant's most favourable overall reaction by itself or with the film, whatever its rate, among the calculated solids and this network's gases, by rev-vdW-DF2's free energy at 300 °C.", "MoH2Cp2": {"reaction": "57/4 Mo3Si(s) + MoH2Cp2(g) → 19/4 Mo5Si3(s) + 10 Mo2C(s) + 6 H2(g)", "electronic energy, and free energy at 200, 300 and 400 °C with each gas at 1 bar, in eV": {"rev-vdW-DF2": [-3.91, -8.16, -8.78, -9.41], "r²SCAN+rVV10": [-2.19, -6.44, -7.05, -7.68], "optB88-vdW": [-3.9, -8.15, -8.76, -9.39], "RPBE": [-1.16, -5.41, -6.03, -6.66]}, "agreement": "The functionals agree on the sign at 300 °C, where they differ by up to 2.75 eV, or 36% of its mean size."}, "SiH3Cl": {"reaction": "15/16 Mo3Si(s) + SiH3Cl(g) → 9/16 Mo5Si3(s) + 1/4 SiCl4(g) + 3/2 H2(g)", "electronic energy, and free energy at 200, 300 and 400 °C with each gas at 1 bar, in eV": {"rev-vdW-DF2": [-0.74, -1.08, -1.14, -1.2], "r²SCAN+rVV10": [-0.75, -1.09, -1.15, -1.21], "optB88-vdW": [-0.6, -0.94, -1.0, -1.06], "RPBE": [-0.57, -0.91, -0.97, -1.04]}, "agreement": "The functionals agree on the sign at 300 °C, where they differ by up to 0.18 eV, or 17% of its mean size."}}, "decomposition_in_the_gas": {"method": "Single points in Gaussian bases in our DFT code, on PBE0-D3(BJ) structures, for the single steps that a search with the learned potential OrbMol-v2 found likeliest. Saddles have transition-state theory's rates, and bonds that break without one a ceiling, from rejoining at every collision. The rates are for 10 Pa of the vapour in 100 Pa of N2, and are forward ones alone, so less is lost where the products rejoin. Surfaces, chains and routes of several steps aren't counted, and can be far faster. Against 5 measured rates of silanes' and aluminium alkyls' eliminations at high pressure, the rates were off by a mean factor of 18.1 in ωB97M-V, 19.8 in PBE0-D3(BJ) and 86.0 in r²SCAN-D4. As free-energy barriers, in ωB97M-V, 8 differences between them of over 0.2 eV (0.68 on average) were 29% off, and 100% had the right sign. So ωB97M-V missed our pass mark (tenfold, with differences under 50% off and 85% right in sign). No transition metal's rate was checked, nor the slowing at low pressure. These rates aren't in the simulation.", "MoH2Cp2": {"fastest_at_400_°C": "MoH2Cp2 → MoCp2 + H2", "doubts": ["Some of these results are doubtful; see the notes after them."], "log10 of a ceiling on the calculated channels' forward rate per second at 200, 300 and 400 °C": {"ωB97M-V": [-1.3, 1.6, 3.7], "PBE0-D3(BJ)": [-1.9, 1.2, 3.3], "r²SCAN-D4": [-2.4, 0.8, 3.0], "ωB97M(2)": [-4.0, -0.6, 1.8]}, "notes_on_the_results": {"doubts": ["The fastest channel, MoH2Cp2 → MoCp2 + H2, needs a change of spin, so its real rate may be lower by many powers of ten.", "CCSD(T)'s barrier of MoH2Cp2 → MoCp2 + H2 isn't given, as its restricted orbitals can't hold opposed spins."]}}, "SiH3Cl": {"fastest_at_400_°C": "SiH3Cl → SiHCl + H2", "log10 of the calculated channels' forward rate per second at 200, 300 and 400 °C": {"ωB97M-V": [-16.1, -11.2, -7.7], "PBE0-D3(BJ)": [-14.9, -10.2, -6.9], "r²SCAN-D4": [-14.4, -9.8, -6.6], "ωB97M(2)": [-17.2, -12.1, -8.5], "CCSD(T)": [-16.5, -11.5, -8.0]}}}}, "simulated_growth": {"about": "Simulated every 25 °C. Growth is the metal's atoms a nm² in the last cycle, and counts from 0.15. It's unlimited, as in chemical vapour deposition, if it's over 30 or if a dose of the precursor by itself still deposits over a quarter as much after 200 to 1,900 s of it, on the shared steps, which lack any traps or routes that this cycle's add. That deposit may then still be changing, by tenfold or more. What one reactant deposits otherwise is named at about that share, and etching is a net loss of the metal. Such rates assume an endless supply of gas. Self-limited growth needn't be saturated, since the cycle may clear the residues that stop a reactant by itself. A window is where growth is self-limited, the metal's share of the deposit is within 9 at.% of the film's, the precursor doesn't go on depositing with its residues, and no foreign solid is named. One is named only if it's favoured at the end of every dose (in unlimited growth, of the precursor's), among the elements and the incomplete set of compounds, nearly all binary, that were calculated. The face also has to hold over one atom a nm² of each of its foreign elements, even if only in whole ligands, so a solid may be favoured within a window too. Of several, the one that gains most for each of its atoms is named, though another may be more stable. All four functionals put every checked deposition from a halide, a carbonyl or RuO4 too far uphill, by about half of its enthalpy's mean size, so a lack of growth, or etching, may be false even where they agree.", "doubt": "Any metal from the precursor by itself grows at this compound face's rates, though it would soon cover the face, so such growth may be false. The precursor's carbon has no sink in the model's main runs, so any that stays shuts the face, and limits the growth by assumption. A lack of deposition by the precursor alone, or a window's upper end, is therefore no sign that it's stable. In the other limit, if its carbon can also become graphite with no barrier, which may be too easy, the precursor alone first goes on depositing at 500 °C in rev-vdW-DF2. Only bare C atoms and chains become graphite, so any other fragments can jam the face, and delay that by over 100 K.", "rev-vdW-DF2": {"outcomes": {"50 to 75 °C": "no growth of Mo3Si", "100 to 650 °C": "no growth of Mo3Si, with solid SiC favoured"}, "°C": [100, 150, 200, 250, 300, 350, 400], "Mo in a cycle": [0, 0, 0, 0, 0, 0, 0], "Si in a cycle": [0, 0, 0, 0, 0, 0, 0], "Mo from the precursor alone, with no sink for its carbon": [0, 0, 0, 0, 0, 0, 0], "Mo from the precursor alone, if its residues can form solids, and its carbon graphite, with no barrier": [0, 0, 0, 0, 0, 0, 0], "still_changing_in_the_last_cycle": "450 to 475 °C", "C left in broken ligands by its first dose": [6.8, 6.7, 7.8, 9.1, 13, 17, 16], "at_400_°C_where_the_cycles_give_no_growth": {"left_on_each_nm2": {"Si*": 21, "C2*": 4.1, "Mo(cyclo[CCHCHCHCH])*": 1.8}, "most_limiting_step": "Mo(cyclo[CCHCHCHCH])* → Mo* + cyclo[CCHCHCHCH]*, in the dose and purge of SiH3Cl. Its barrier on the bare face is 2.49 eV. Made ten times faster both ways, it raises the growth a few cycles later from 0.0013 to 0.012, the most of 20 tried that pile up no residue. Over the last 20 of 200 more cycles the mean growth is 0.0038 with that haste, and 0.0011 without. It makes a bare adatom, which real growth may not need."}}, "r²SCAN+rVV10": {"outcomes": {"50 to 75 °C": "no growth of Mo3Si", "100 to 650 °C": "no growth of Mo3Si, with solid SiC favoured"}, "°C": [100, 150, 200, 250, 300, 350, 400], "Mo in a cycle": [0, 0, 0, 0, 0, 0, 0], "Si in a cycle": [0, 0, 0, 0, 0, 0, 0], "Mo from the precursor alone, with no sink for its carbon": [0, 0, 0, 0, 0, 0, 0], "Mo from the precursor alone, if its residues can form solids, and its carbon graphite, with no barrier": [0, 0, 0, 0, 0, 0, 0], "still_changing_in_the_last_cycle": "500 to 525 °C", "C left in broken ligands by its first dose": [8.8, 8.6, 8.8, 9.4, 11, 16, 17], "at_400_°C_where_the_cycles_give_no_growth": {"left_on_each_nm2": {"Si*": 21, "C2*": 4.1, "Mo(cyclo[CCHCHCHCH])*": 1.8}, "most_limiting_step": "Mo(cyclo[CCHCHCHCH])* → Mo* + cyclo[CCHCHCHCH]*, in the dose and purge of SiH3Cl. Its barrier on the bare face is 2.69 eV. Made ten times faster both ways, it raises the growth a few cycles later from 4.4e-05 to 0.00043, the most of 19 tried that pile up no residue. Over the last 20 of 200 more cycles the mean growth is 0.00042 with that haste, and 4.3e-05 without. It makes a bare adatom, which real growth may not need."}}, "optB88-vdW": {"outcomes": {"50 to 75 °C": "no growth of Mo3Si", "100 to 575 °C": "no growth of Mo3Si, with solid SiC favoured", "600 to 650 °C": "self-limited growth, off the film's composition, with solid SiC favoured; the precursor by itself deposits more if its residues can form MoC"}, "°C": [100, 150, 200, 250, 300, 350, 400], "Mo in a cycle": [0, 0, 0, 0, 0, 0, 0.0097], "Si in a cycle": [0, 0, 0, 0, 0, 0, 0.019], "Mo from the precursor alone, with no sink for its carbon": [0, 0, 0, 0, 0, 0, 0], "Mo from the precursor alone, if its residues can form solids, and its carbon graphite, with no barrier": [0, 0, 0, 0, 0, 0, 0], "C left in broken ligands by its first dose": [2.3, 2.7, 3.6, 5.6, 8.5, 15, 16], "at_400_°C_where_the_cycles_give_no_growth": {"left_on_each_nm2": {"Si*": 18, "C2*": 2.4, "Mo(cyclo[CCHCHCHCH])*": 2.3}, "most_limiting_step": "Mo(cyclo[CCHCHCHCH])* → Mo* + cyclo[CCHCHCHCH]*, in the dose and purge of SiH3Cl. Its barrier on the bare face is 2.39 eV. Made ten times faster both ways, it raises the growth a few cycles later from 0.0098 to 0.077, the most of 17 tried that pile up no residue. Over the last 20 of 200 more cycles the mean growth is 0.018 with that haste, and 0.011 without. It makes a bare adatom, which real growth may not need."}}, "RPBE": {"outcomes": {"50 to 100 °C": "no growth of Mo3Si", "125 to 650 °C": "no growth of Mo3Si, with solid SiC favoured"}, "°C": [100, 150, 200, 250, 300, 350, 400], "Mo in a cycle": [0, 0, 0, 0, 0, 0, 0], "Si in a cycle": [0, 0, 0, 0, 0, 0, 0.0066], "Mo from the precursor alone, with no sink for its carbon": [0, 0, 0, 0, 0, 0, 0], "Mo from the precursor alone, if its residues can form solids, and its carbon graphite, with no barrier": [0, 0, 0, 0, 0, 0, 0], "C left in broken ligands by its first dose": [0, 0.01, 0.021, 0.037, 0.063, 0.12, 0.27], "at_400_°C_where_the_cycles_give_no_growth": {"left_on_each_nm2": {"Si*": 18, "Mo(cyclo[CCHCHCHCH])*": 1.3, "C2*": 0.68}, "most_limiting_step": "Mo(cyclo[CCHCHCHCH])* → Mo* + cyclo[CCHCHCHCH]*, in the dose and purge of SiH3Cl. Its barrier on the bare face is 2.42 eV. Made ten times faster both ways, it raises the growth a few cycles later from 0.0035 to 0.029, the most of 2 tried that pile up no residue. Over the last 20 of 200 more cycles the mean growth is 0.013 with that haste, and 0.0055 without. It makes a bare adatom, which real growth may not need."}}, "rev-vdW-DF2, if every adsorbate crowds every other": {"50 to 175 °C": "no growth of Mo3Si", "200 to 450 °C": "no growth of Mo3Si, with solid SiC favoured", "475 to 550 °C": "no growth of Mo3Si", "575 to 625 °C": "no growth of Mo3Si; the precursor by itself deposits more if its residues can form MoC", "650 °C": "no growth of Mo3Si"}, "rev-vdW-DF2, if a metal atom can join or leave the film with one halogen, as at a kink": {"50 to 75 °C": "no growth of Mo3Si", "100 to 650 °C": "no growth of Mo3Si, with solid SiC favoured"}}, "one_simulated_cycle": {"about": "Cycle 100 of rev-vdW-DF2's simulation at 400 °C, on each nm². Only the largest amounts are given.", "doses": [{"dose": "MoH2Cp2", "gases_given_off_less_taken_up": {}, "left_after_its_purge": {"Si*": 21, "C2*": 4.1, "Mo(cyclo[CCHCHCHCH])*": 1.8}, "change_in_solids": {}}, {"dose": "SiH3Cl", "gases_given_off_less_taken_up": {"H2(g)": 0.0075}, "left_after_its_purge": {"Si*": 21, "C2*": 4.1, "Mo(cyclo[CCHCHCHCH])*": 1.8}, "change_in_solids": {}}]}, "simulated_window_up_to_400_°C": {"rev-vdW-DF2": "none", "r²SCAN+rVV10": "none", "optB88-vdW": "none", "RPBE": "none", "agreement": "No functional has one.", "rev-vdW-DF2, if every adsorbate crowds every other": "none", "rev-vdW-DF2, if a metal atom can join or leave the film with one halogen, as at a kink": "none"}}